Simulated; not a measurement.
{"formula": "SrRuO3", "space_group": "R-3c", "property": "magnetic moments under pressure", "method": {"name": "r²SCAN, from cells of slightly less and more volume with the shape and atoms relaxed, at 0 K", "program": "dft", "known_error": "In our tests of r²SCAN on three strongly magnetic metals, the net moment's fall with pressure was within 12% of the measured one in two of them, but three times too small in YFe₂, and in 29 crystals whose d ln m/d ln V was 1 or more, another meta-GGA found no magnetic order in half, and typically differed by a factor of two in the rest."}, "notes": ["The remaining notes are on the crystal's structure and ground state.", "Without a U, r²SCAN can turn an insulating oxide or halide with moments into a metal.", "r²SCAN can give a metal moments that are too large, or that the real one lacks, and can choose the wrong order."], "caution": "The crystal's structure or ground state is in some doubt; see the notes after the results.", "structure": {"cell": {"a": 5.598, "c": 13.414}, "sites": [["Sr", "6a", 0, 0, 0.25], ["Ru", "6b", 0, 0, 0], ["O", "18e", 0.447, 0, 0.25]], "relaxed_in": "r²SCAN", "starting_structure": "a calculated one from the Open Quantum Materials Database"}, "values": {"log_moment_slope_with_log_volume": 0.06, "hydrostatic_bulk_modulus_GPa": 190}, "measured": ["Measured on SrRuO3 (Pnma): bulk modulus 171.7 GPa (polycrystal, 97% dense, ultrasonic pulse-echo).", "Measured on SrRuO3 (orthorhombic perovskite, Pnma): bulk modulus 192 GPa (powder, 300 K, high-pressure XRD equation of state)."], "ground_state": {"method": "r²SCAN", "program": "dft", "energy_above_hull_meV_per_atom": 0, "magnetic_order": "ferromagnetic"}, "notes_on_the_results": {"notes": ["With 2% less and more volume (steps of 0.02 in ln V), and the shape and atoms relaxed, in the same magnetic order, the pressure changes by +3.96 and −3.62 GPa, which is a bulk modulus of 190 GPa. Each 1% of volume changes a by 0.29% and c by 0.42%.", "The integral of the spin density's size, which is 0.41 μB per atom, changes by −0.12% when squeezed and by +0.12% when stretched, so d ln m/d ln V is 0.06. The net moment doesn't change.", "The remaining notes are on the crystal's structure and ground state.", "The Ru ions lie on a symmetry axis and, by a rough count from the net moment, may have their d level partly filled, and no run started from a Jahn–Teller distortion that alternates from ion to ion. So r²SCAN could have missed a gap that needs such a distortion, or an order of the orbitals or charges.", "The ground state leaves out spin–orbit coupling, which is strong on Ru, and can change or remove the moments, and with them the order and any gap."]}, "run_times": {"this_property": ["r²SCAN relaxation in a fixed cell, 5 runs (10 atoms, 9×9×9 k-mesh, spin-polarised): from 11 s (1 step) to 18 s (3 steps) on 16 vCPUs (AMD EPYC), summing to 71 s."]}}